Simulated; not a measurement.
{"what": "The least recoil energy that knocks Mo off a surface, as in sputtering and in the ion step of plasma atomic layer etching", "surface": "a monolayer of MoS₂, with one top S in 16 missing", "kick": "It's given to the Mo atom, along the outward normal.", "series": "Other records change the material, its ending, the modifier, its coverage, the kicked atoms or the angle.", "method": "Born–Oppenheimer molecular dynamics in plane-wave PAW DFT, with r²SCAN in VASP, a cutoff of 400 eV and no dipole correction. It has Γ alone, Gaussian smearing of 0.08 eV, whose free energy it follows, and the PAW files Mo and S.", "search": "The kicked atoms are given one common velocity, and the rest start still, at 0 K. Velocity Verlet moves them on VASP's forces, with no thermostat and a time step that keeps each move under about 0.1 Å. As bonds stretch, the electrons are solved again from spin-polarised starts, and a lower state is taken. A trial near the threshold then goes back to about where that state became the lower. The energy that it still gains is added to the outward motion of the kicked atoms and their ligands. A trial ends once the leading atom has turned back, or has come clear, with whatever it carries, by 2.5 Å more than the covalent radii's sum and at least 4 Å, or by 0.8 Å less once it's over the whole slab and pulled by under 0.2 eV/Å. One that does neither in 1.6 ps or 700 steps, or that nears the slab's next image, counts as not leaving. One that is clear counts as leaving if it has energy to spare. That is its kinetic energy along the normal, less the binding that remains and the numerical drift of the total energy, of which a hot molecule, or one with atoms that weren't kicked, is charged only its rise's share. The binding comes from the slab and the fragment calculated apart, each neutral and as it stands. Kicks are tried until one that takes it off and one that doesn't lie within 6%. That assumes that a stronger kick never does less, which can fail where the atom runs into others or can take them with it. Where that seemed likely, a weaker kick was tried too.", "limits": "This is one site and one direction, and counts only the first flight. What leaves is taken to be neutral, and the electrons stay in their lowest state that was found. Their total spin is free to change, which a real flight may be too quick for, and would then cost more. There are no vibrations, which would spread the threshold, and no spin–orbit coupling, which would lower it for a heavy open-shell atom. It isn't the ion energy at which sputtering begins, since an ion passes on only part of its energy, and that has to be turned outwards.", "check_against_measurements": "Three thresholds in r²SCAN were checked against electron-beam damage. A threshold's largest part is the energy to free an atom, which was checked by 24 elements' cohesive energies, without zero-point or spin–orbit terms. In r²SCAN those are a mean of 0.36 eV (6%) off, and the differences between elements 0.51 eV (25%), of which 94% have the right sign. The three thresholds meet the marks that were set beforehand, and those differences miss theirs, of 20%. Neither check has a surface of this sort, so it's unchecked.", "slab": "Mo₁₆S₃₁, over 140 Å². The sheet has the bulk crystal's lattice, and hangs free. Its lattice is r²SCAN+rVV10's, from our DFT code. Its free atoms were relaxed in r²SCAN in VASP, to a largest force of 0.01 eV/Å.", "threshold_in_r²SCAN": {"eV": 22.3, "between_eV": [21.74, 22.94], "found": "as the middle of those two kicks, to within 2.7%", "the_Mo_leaves_just_above_it_as": "Mo", "ratio_to_the_frozen_removal_energy": 1.64}, "the_kicked_atoms": {"about": "In r²SCAN, before the kick. Bonds are judged by distance, up to 1.25 times the covalent radii's sum, but none is counted between a compound's cations, and only one for an H on a non-metal. Bader's charges scatter by about 0.1 e between like atoms.", "kicked_mass_Da": 96.0, "depth_of_the_Mo_under_the_highest_atom_Å": 1.55, "bonds_to_the_rest_Å": {"Mo–S": [2.41, 2.41, 2.41, 2.41, 2.41, 2.41]}, "in_the_way": "Going straight, a kicked Mo would pass 1.85 Å from S 36. They're 2.41 Å apart at rest, and their covalent radii sum to 2.59. So it probably has to squeeze past, and the threshold may not be a measure of its bonds alone.", "Bader_charges_e": {"the_kicked_Mo": 1.13, "mean_of_the_atoms_that_hold_it": {"S": -0.56}}, "the_slab's_gap_on_these_k_points_eV": 1.2}, "frozen_removal_energy": {"about": "The energy to take the kicked atoms far away with every atom frozen, theirs and the slab's, as single points on the r²SCAN structure. The slab and the free atoms are each neutral, and each the lowest that a few starting spins led to. The other methods start from r²SCAN's electronic states, and only rVV10 has long-range dispersion. Nothing relaxes, so it's more than a desorption energy.", "eV": {"r²SCAN": 13.61, "r²SCAN+rVV10": 13.94, "PBEsol": 15.13, "RPBE": 13.12, "HSE06": 13.77}, "the_methods": "agree that it costs energy", "spread_eV": 2.02, "spread_%_of_r²SCAN's": 14.8, "moments_in_r²SCAN_μB": {"free Mo": 6, "the slab that is left": 4.0}}, "trials_in_r²SCAN": [{"kick_eV": 19.36, "outcome": "the Mo turned back", "after_fs": 280, "steps_calculated": 102, "highest_rise_Å": 4.99, "drift_of_the_total_energy_%_of_the_kick": -0.6}, {"kick_eV": 21.74, "outcome": "the Mo turned back", "after_fs": 425, "steps_calculated": 130, "highest_rise_Å": 5.73, "gained_by_changes_of_spin_state_eV": 0.17, "drift_of_the_total_energy_%_of_the_kick": -0.6}, {"kick_eV": 22.94, "outcome": "Mo leaves", "after_fs": 243, "steps_calculated": 89, "highest_rise_Å": 6.23, "kinetic_energy_along_the_normal_eV": 0.58, "binding_that_remains_eV": 0.23, "spare_eV": 0.36, "gained_by_changes_of_spin_state_eV": 0.15, "drift_of_the_total_energy_%_of_the_kick": 0.0}, {"kick_eV": 24.2, "outcome": "Mo leaves", "after_fs": 173, "steps_calculated": 71, "highest_rise_Å": 5.94, "kinetic_energy_along_the_normal_eV": 1.9, "binding_that_remains_eV": 0.2, "spare_eV": 1.71, "gained_by_changes_of_spin_state_eV": 0.14, "drift_of_the_total_energy_%_of_the_kick": -0.1}], "least_energy_of_a_particle_that_could_give_the_kick": {"about": "By the kinematics of one elastic head-on collision, from the r²SCAN threshold. They hold only for one direct hit from behind the atom, as by an electron that has crossed a thin foil, and aren't thresholds for a plasma's ions.", "an_ion_eV": {"He": 145.0, "Ne": 38.9, "Ar": 26.9, "Kr": 22.4, "Xe": 22.9}, "an_electron_keV": 611.0}, "tests_of_the_method": {"The frozen removal energy in r²SCAN on a shifted 2×2 mesh": {"eV": 13.31, "difference_eV": -0.31, "difference_%": -2.3}}, "structure": {"about": "In Å, with atoms counted from 0.", "cell": [[12.693, 0.0, 0.0], [-6.346, 10.992, 0.0], [0.0, 0.0, 17.2]], "symbols": ["S", "S", "S", "S", "S", "S", "S", "S", "S", "S", "S", "S", "S", "S", "S", "S", "Mo", "Mo", "Mo", "Mo", "Mo", "Mo", "Mo", "Mo", "Mo", "Mo", "Mo", "Mo", "Mo", "Mo", "Mo", "Mo", "S", "S", "S", "S", "S", "S", "S", "S", "S", "S", "S", "S", "S", "S", "S"], "positions": [[1.586, 0.915, 2.049], [-0.016, 3.68, 2.072], [-1.604, 6.432, 2.071], [-3.198, 9.202, 2.048], [4.746, 0.936, 2.096], [3.167, 3.676, 2.086], [1.573, 6.432, 2.071], [-0.016, 9.19, 2.086], [7.914, 0.936, 2.096], [6.33, 3.679, 2.095], [4.768, 6.426, 2.047], [3.165, 9.201, 2.047], [11.075, 0.915, 2.047], [9.494, 3.677, 2.086], [7.893, 6.426, 2.047], [6.331, 9.179, 1.996], [-0.016, 1.819, 3.606], [-1.608, 4.595, 3.631], [-3.216, 7.362, 3.604], [-4.826, 10.066, 3.568], [3.152, 1.84, 3.643], [1.576, 4.595, 3.631], [-0.016, 7.353, 3.63], [-1.614, 10.095, 3.642], [6.331, 1.851, 3.66], [4.75, 4.608, 3.642], [3.184, 7.362, 3.605], [1.583, 10.095, 3.641], [9.51, 1.84, 3.641], [7.911, 4.609, 3.642], [6.33, 7.403, 3.567], [4.793, 10.066, 3.567], [1.526, 0.865, 5.164], [-0.016, 3.659, 5.173], [-1.622, 6.442, 5.172], [-3.271, 9.174, 5.163], [4.732, 0.928, 5.209], [3.153, 3.686, 5.199], [1.591, 6.442, 5.172], [-0.016, 9.174, 5.198], [7.929, 0.928, 5.208], [6.33, 3.697, 5.208], [4.781, 6.503, 5.163], [3.24, 9.174, 5.163], [11.134, 0.865, 5.164], [9.507, 3.685, 5.198], [7.879, 6.504, 5.163]], "held_atoms": [], "kicked_atoms": [24], "direction_of_the_kick": [0, 0, 1], "moves_of_over_0.2_Å_by_the_end_of_the_trial_at_22.94_eV": {"S 0": [0.06, 0.02, 0.47], "S 1": [0.0, 0.01, 0.5], "S 2": [0.05, -0.08, 0.51], "S 3": [-0.03, -0.03, 0.36], "S 4": [0.37, 0.05, 0.53], "S 5": [-0.05, 0.03, 0.29], "S 6": [-0.05, -0.08, 0.51], "S 7": [0.0, -0.21, 0.35], "S 8": [-0.38, 0.05, 0.52], "S 9": [0.0, 0.21, 0.41], "S 10": [-0.11, 0.29, 0.28], "S 11": [0.03, -0.03, 0.36], "S 12": [-0.06, 0.02, 0.47], "S 13": [0.04, 0.04, 0.29], "S 14": [0.11, 0.29, 0.28], "S 15": [0.0, 0.07, 0.6], "Mo 16": [0.0, 0.04, 0.46], "Mo 17": [0.0, -0.05, 0.48], "Mo 18": [0.05, 0.0, 0.42], "Mo 19": [0.1, 0.05, 0.49], "Mo 20": [0.19, -0.04, 0.32], "Mo 21": [-0.01, -0.05, 0.48], "Mo 22": [0.0, -0.08, 0.5], "Mo 23": [0.01, -0.06, 0.33], "Mo 24": [0.0, -0.19, 6.23], "Mo 25": [0.02, 0.11, 0.23], "Mo 26": [-0.05, 0.0, 0.43], "Mo 27": [-0.01, -0.06, 0.33], "Mo 28": [-0.19, -0.04, 0.31], "Mo 29": [-0.02, 0.1, 0.23], "Mo 30": [0.0, -0.05, 0.42], "Mo 31": [-0.1, 0.05, 0.49], "S 32": [0.08, 0.14, 0.38], "S 33": [0.0, -0.03, 0.56], "S 34": [0.0, -0.06, 0.52], "S 35": [0.1, -0.05, 0.39], "S 36": [-0.34, -0.1, 0.71], "S 37": [0.24, 0.05, 0.26], "S 38": [0.0, -0.06, 0.52], "S 39": [0.0, 0.06, 0.35], "S 40": [0.33, -0.1, 0.7], "S 41": [0.0, 0.25, 0.56], "S 42": [-0.03, -0.07, 0.32], "S 43": [-0.1, -0.04, 0.4], "S 44": [-0.08, 0.14, 0.38], "S 45": [-0.23, 0.05, 0.26], "S 46": [0.03, -0.07, 0.32]}}, "run_times": ["r²SCAN relaxation in VASP (47 atoms): 339 s on 16 vCPUs (AMD EPYC).", "single point in VASP (r²SCAN), 6 runs (46 to 47 atoms): 88 to 698 s each on 16 vCPUs (AMD EPYC, Intel Xeon).", "single points of a free atom or molecule in VASP, in several spin states (r²SCAN) (1 atoms): 260 s on 16 vCPUs (AMD EPYC).", "a leg of a r²SCAN trajectory in VASP, 14 runs (47 atoms): 504 to 4,985 s each on 16 vCPUs (AMD EPYC, Intel Xeon).", "single points in VASP (r²SCAN, r²SCAN+rVV10, PBEsol, RPBE), 2 runs (46 to 47 atoms): 111 to 490 s each on 16 vCPUs (AMD EPYC).", "single points of a free atom or molecule in VASP, in several spin states (r²SCAN, r²SCAN+rVV10, PBEsol, RPBE) (1 atoms): 277 s on 16 vCPUs (AMD EPYC).", "r²SCAN single point in VASP, with Bader's charges by critic2 (47 atoms): 114 s on 16 vCPUs (AMD EPYC).", "single points in VASP (r²SCAN, HSE06), 2 runs (46 to 47 atoms): 263 to 537 s each on 16 vCPUs (AMD EPYC).", "single points of a free atom or molecule in VASP, in several spin states (r²SCAN, HSE06) (1 atoms): 234 s on 16 vCPUs (AMD EPYC)."]}